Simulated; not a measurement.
{"formula": "Ba2Ca(VO)2(PO4)4", "space_group": "Pc", "property": "refractive index and optical absorption", "method": {"name": "r²SCAN by independent particles, moved to HSE06's gap, without excitons, local fields, phonons or spin–orbit coupling", "program": "dft", "known_error": "In our tests on 54 crystals with direct gaps over 1.2 eV, it missed the refractive index measured below the gap by 3% on average, while Abbe numbers were about a quarter too high, and absorption near the edge was often only half the measured."}, "notes": ["The onsets share the error of HSE06's gap. In our tests on 25 oxides of early transition metals to which it gave 2 to 4 eV, HSE06 missed the measured gap, mostly an edge of absorption, by 0.4 eV on average, and was usually too wide.", "Coordinates of k are in the reciprocal axes of the conventional cell.", "The remaining notes are on the crystal's structure and ground state.", "In our tests on thirteen oxides of pentavalent V, the gap in r²SCAN was from 13% narrower than the measured one to 30% wider, and more often wider."], "structure": {"cell": {"a": 7.269, "b": 7.04, "c": 14.426, "beta": 103.04}, "sites": [["Ba", "2a", 0, 0.0145, 0], ["Ba", "2a", 0.2445, 0.4687, 0.1469], ["Ca", "2a", 0.4561, 0.2752, 0.922], ["V", "2a", 0.4679, 0.2271, 0.4059], ["V", "2a", 0.7904, 0.2692, 0.7437], ["P", "2a", 0.0886, 0.4711, 0.3793], ["P", "2a", 0.1794, 0.0453, 0.769], ["P", "2a", 0.4982, 0.0338, 0.5797], ["P", "2a", 0.7574, 0.467, 0.5759], ["O", "2a", 0.1507, 0.3624, 0.947], ["O", "2a", 0.1622, 0.0976, 0.191], ["O", "2a", 0.2811, 0.0347, 0.3707], ["O", "2a", 0.2874, 0.2262, 0.761], ["O", "2a", 0.2844, 0.4061, 0.3544], ["O", "2a", 0.347, 0.1863, 0.5537], ["O", "2a", 0.4243, 0.1675, 0.0728], ["O", "2a", 0.575, 0.2139, 0.3234], ["O", "2a", 0.5998, 0.4296, 0.4833], ["O", "2a", 0.6065, 0.0472, 0.4931], ["O", "2a", 0.6425, 0.074, 0.6725], ["O", "2a", 0.6496, 0.4535, 0.6602], ["O", "2a", 0.6969, 0.275, 0.8345], ["O", "2a", 0.8383, 0.3411, 0.0647], ["O", "2a", 0.9012, 0.3062, 0.6026], ["O", "2a", 0.9756, 0.4618, 0.7799], ["O", "2a", 0.9784, 0.0934, 0.7861], ["O", "2a", 0.9935, 0.3122, 0.417]], "relaxed_in": "r²SCAN", "starting_structure": "a calculated one from the Materials Project"}, "values": {"refractive_index_at_long_wavelengths": 1.85, "electronic_permittivity": 3.44, "refractive_index_at_589_nm": 1.92, "refractive_index_at_589_nm_by_polarisation": {"at 38° from c": 1.89, "along b": 1.9, "at 51° from a": 1.95}, "birefringence_at_long_wavelengths": 0.041, "birefringence_at_589_nm": 0.061, "abbe_number": 16, "onset_of_direct_absorption_at_1_per_μm_eV": 3.33, "onset_above_band_gap_eV": 0.05, "onset_of_direct_absorption_at_10_per_μm_eV": 3.53, "direct_absorption_at_589_nm_per_μm": 0, "efficiency_of_an_ideal_solar_cell_0.5_μm_thick_by_direct_absorption_percent": 1.8}, "ground_state": {"method": "r²SCAN", "program": "dft", "energy_above_hull_meV_per_atom": 16, "magnetic_order": "none"}, "notes_on_the_results": {"notes": ["Every transition is moved up by 1.26 eV, which makes the least direct gap 3.32 eV, as in HSE06. The band gap in HSE06 is 3.29 eV, and without phonons nothing is absorbed between the two.", "The transition across r²SCAN's least direct gap, at the zone-boundary point k = (0.5, 0.5, 0), is forbidden or nearly so: its Kane energy 2|p|²/m is under 0.01 eV. No transition at that point up to 3.0 eV higher has a mean Kane energy of 1 eV.", "Some polarisation reaches 1 per μm at 3.32 eV, and at 3.47 eV all of them do, a spread of 0.15 eV. The first polarisation lies at 4° from a and the last at 23° from a, 27° apart. In between, the strongest absorption falls back to 0.36 per μm, at 3.44 eV.", "Up to 10 eV, the mean ε₂, smoothed by 0.1 eV, has peaks of 2.5 at 3.8 eV, 1.7 at 5.2 eV, 1.8 at 6.8 eV and 2.8 at 7.7 eV."]}, "run_times": {"this_property": ["HSE06 single point with band energies (54 atoms, 18 k-points, bands at 6 k-points): 68 s on 32 vCPUs (AMD EPYC).", "r²SCAN single point with independent-particle optics (54 atoms, 24 k-points, 390 bands, k·p interpolation between the k-points): 81 s on 16 vCPUs (AMD EPYC).", "r²SCAN single point with independent-particle optics (54 atoms, 24 k-points, 1 k-point for the optics, 125 empty bands): 70 s on 16 vCPUs (AMD EPYC).", "Together these used 77 vCPU-minutes."]}}